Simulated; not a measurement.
{"formula": "Nb2Ni2Rh", "space_group": "P4/mbm", "property": "optical response and colour of a metal", "method": {"name": "r²SCAN", "program": "dft", "known_error": "In our tests on 21 metals, its reflectance near 633 nm missed the measured one by 4 percentage points in the median, but by 19 to 28 in copper, TiN and AuAl₂, and in an earlier test by 38 in VN."}, "notes": ["The spectrum is that of independent particles, without local fields or spin–orbit coupling. The free electrons' damping isn't calculated, but taken as 0.1 eV. The transitions between bands are smeared by 0.1 eV, and their lifetimes, which would smooth peaks and dips, are left out.", "A reflectance is a flat surface's at normal incidence, and the colour is that of its mirror reflection in daylight. They and ε are means over polarisations. The film is free-standing and has that mean ε, and the sunlight is AM1.5G. The sphere is far smaller than the wavelength, and a value for a range is a mean over photon energy. The dip is the lowest clear local minimum from 390 to 750 nm, and its place is only rough.", "The lowest plasmon is taken as the first energy at which ε₁ rises through zero with an ε₂ under 2, or under 5 if that zero is sharp. The strongest peak of energy loss can lie far higher. Over 8 eV ε₁ often grazes zero, so the plasmon can be many eV wide, and another zero could have counted. Its energy hasn't been tested against measurement."], "values": {"unscreened_plasma_energy_of_free_electrons_eV": 3.42, "least_unscreened_plasma_energy_over_polarisations_eV": 2.89, "polarisation_of_plasmon_and_onset": "along c", "lowest_plasmon_eV": 15.3, "interband_onset_eV": null, "reflectance_percent": {"450 nm": 59, "550 nm": 53, "633 nm": 51, "650 nm": 51}, "permittivity_at_633_nm": {"ε1": 15, "ε2": 24}, "dip_in_reflectance": {"wavelength_nm": 670, "reflectance_percent": 51}, "interband_ε2": {"0.5 eV": 48, "0.75 eV": 47, "1 eV": 43, "1.25 eV": 33, "1.5 eV": 29, "2 eV": 24, "3 eV": 34, "5 eV": 12}, "colour_CIELAB": {"L*": 78, "a*": 0, "b*": -5, "C*": 5}, "sunlight_absorbed_by_an_opaque_piece_percent": 42, "daylight_through_a_10_nm_film_percent": 15, "width_of_hyperbolic_range_eV": 0.0, "absorption_of_a_small_sphere_in_water_um2_per_um3": {"400 to 700 nm": 7.0, "700 to 1350 nm": 3.9}, "mean_interband_ε2_from_800_to_2500_nm": 40}, "structure": {"cell": {"a": 6.704, "c": 3.139}, "sites": [["Nb", "4g", 0.1768, 0.6768, 0], ["Ni", "4h", 0.3747, 0.8747, 0.5], ["Rh", "2b", 0, 0, 0.5]], "relaxed_in": "r²SCAN", "starting_structure": "a calculated one from the Alexandria database"}, "ground_state": {"method": "r²SCAN", "program": "dft", "energy_above_hull_meV_per_atom": 27, "magnetic_order": "none"}, "notes_on_the_results": {"notes": ["The free electrons' plasma energy is 3.42 eV (2.9 across c and 4.3 along c). The plasmon is given for light polarised along c, where the crystal conducts best. That polarisation's ε₁ first rises through zero at 0.75 eV, but with an ε₂ of 66 that is too damped to count as a plasmon. The lowest zero that is sharp, or has little loss, is the plasmon at 15.30 eV.", "Up to 8 eV, the mean ε₂ of the transitions between bands has a local peak of 35 at 2.9 eV. For light polarised along c, the ε₂ of the transitions between bands is already over 1 at 0.3 eV, the lowest energy that is looked at, so no onset is given. A clear window, in which it stays under 1 just above the plasmon, is looked for only where the plasmon lies under 5 eV.", "At 633 nm, depending on the polarisation, it reflects 53% across c and 48% along c, a contrast of 5 points.", "The absorption of a small sphere of it in water has no strong, clear peak between 0.5 and 5 eV, but rises to 43 μm² per μm³ by 5 eV. The sphere's plasmon needs ε₁ near −3.5 and a small ε₂.", "From 0.80 eV to 1.66 eV, ε₁ is negative for one polarisation and positive for another, and that is the widest of several such stretches. But to count as hyperbolic it has to be larger in size than ε₂ in both, and no such range is 0.05 eV wide. Within that stretch it comes nearest at 1.00 eV, where ε is 18 + 41i across c and −11 + 50i along c."]}, "run_times": {"this_property": ["r²SCAN single point with independent-particle optics (10 atoms, 448 k-points, 112-point k-mesh for the optics, 176 bands, k·p interpolation between the k-points): 2.0 min on 4 vCPUs (Intel Xeon)."]}}